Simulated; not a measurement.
{"formula": "KCaLaH6", "space_group": "P-6", "property": "refractive index and optical absorption", "method": {"name": "r²SCAN by independent particles, moved to HSE06's gap, without excitons, local fields, phonons or spin–orbit coupling", "program": "dft", "known_error": "In our tests on 54 crystals with direct gaps over 1.2 eV, it missed the refractive index measured below the gap by 3% on average, while Abbe numbers were about a quarter too high, and absorption near the edge was often only half the measured."}, "notes": ["r²SCAN misplaces the f levels of La, so the transitions from or to them are unreliable.", "The remaining notes are on the crystal's structure and ground state.", "The gap in r²SCAN is typically 20 to 30% too narrow, by our tests."], "values": {"refractive_index_at_long_wavelengths": 1.96, "electronic_permittivity": 3.85, "refractive_index_at_589_nm": 2.04, "refractive_index_at_589_nm_by_polarisation": {"across c": 2.03, "along c": 2.05}, "birefringence_at_long_wavelengths": 0.026, "birefringence_at_589_nm": 0.019, "abbe_number": 18, "onset_of_direct_absorption_at_1_per_μm_eV": 4.35, "onset_above_band_gap_eV": 0.26, "onset_of_direct_absorption_at_10_per_μm_eV": 4.38, "direct_absorption_at_589_nm_per_μm": 0, "efficiency_of_an_ideal_solar_cell_0.5_μm_thick_by_direct_absorption_percent": 0.0}, "structure": {"cell": {"a": 6.198, "c": 3.762}, "sites": [["K", "1a", 0, 0, 0], ["Ca", "1c", "1/3", "2/3", 0], ["La", "1f", "2/3", "1/3", 0.5], ["H", "3j", 0.4477, 0.0817, 0], ["H", "3k", 0.0849, 0.7046, 0.5]], "relaxed_in": "r²SCAN", "starting_structure": "a calculated one, made by putting other elements into a structure from the Materials Project or the Crystallography Open Database and relaxing it with the learned potential PET-OMat"}, "ground_state": {"method": "r²SCAN", "program": "dft", "energy_above_hull_meV_per_atom": 17, "magnetic_order": "none"}, "notes_on_the_results": {"notes": ["Every transition is moved up by 0.63 eV, which makes the least direct gap 4.35 eV, as in HSE06. The band gap in HSE06 is 4.09 eV, and without phonons nothing is absorbed between the two.", "The transition across r²SCAN's least direct gap, at M, is allowed: its Kane energy 2|p|²/m is 1.22 eV, as a mean over polarisations (1.8 across c and 0.00 along c).", "Some polarisation reaches 1 per μm at 4.35 eV, and at 4.47 eV all of them do, a spread of 0.12 eV. By axis, it is first reached at 4.35 eV across c and 4.47 eV along c.", "Up to 11 eV, the mean ε₂, smoothed by 0.1 eV, has peaks of 5.8 at 5.1 eV, 6.1 at 5.8 eV, 6.1 at 6.3 eV and 3.8 at 9.0 eV.", "The onsets share the error of HSE06's gap. In our tests on crystals other than halides to which it gave 4 to 6 eV, HSE06 missed 14 measured band gaps by 0.4 eV on average, nearly always too narrow, and 28 edges of absorption by as much, either way."]}, "run_times": {"this_property": ["HSE06 single point with band energies (9 atoms, 45 k-points, bands at 5 k-points): 9 s on 16 vCPUs (Intel Xeon).", "r²SCAN single point with independent-particle optics (9 atoms, 200 k-points, 63 bands, k·p interpolation between the k-points): 26 s on 4 vCPUs (Intel Xeon).", "r²SCAN single point with independent-particle optics (9 atoms, 200 k-points, 1 k-point for the optics, 34 empty bands): 12 s on 4 vCPUs (Intel Xeon).", "Together these used 4.9 vCPU-minutes."]}}